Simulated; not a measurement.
{"formula": "Li4CrSbO6", "space_group": "C2", "property": "electric field gradients and quadrupole couplings", "method": {"name": "r²SCAN+U (U = 1 eV on Cr)", "program": "dft", "known_error": "In our tests on 74 crystals, none a known magnet or with a U, 83 quadrupole couplings lay typically 10% from the measured ones, but small ones can be far off, and in four salts with nearly degenerate d orbitals Fe's Mössbauer splittings were mostly 1.6 to 3 times too large."}, "notes": ["The gradients are for atoms at rest. Vzz is the tensor's principal value of largest size. A coupling is the size of eQVzz/h, for the isotope's tabulated quadrupole moment Q (Stone, IAEA, INDC(NDS)-0833, 2021). A site's number counts its element's sites in the structure's order.", "Spin–orbit coupling is left out, which can move the gradients at and beside Sb. In our tests it moved some heavy elements' by next to nothing, and Bi's in Bi₂Se₃ by over half.", "The gradients are those of the magnetic state, whose order, uneven filling of the orbitals or slight distortion can give a site a gradient or an asymmetry that the structure's symmetry forbids. Where it makes a site's atoms differ, the largest is given. An NQR line leaves out the hyperfine field of that order, which would split it.", "The remaining notes are on the crystal's structure and ground state.", "In our tests on oxides, the gap in r²SCAN with a U missed measured ones by 0.5 eV on average, and was about as often too wide as too narrow.", "r²SCAN+U can choose the wrong magnetic order, or give one to a crystal that really has none."], "caution": "Some of these results are doubtful; see the notes after them.", "values": {"sites": {"Li1": {"Vzz_1e21_V_per_m2": 0.067, "asymmetry": 0.94, "isotope": "7Li", "quadrupole_coupling_size_MHz": 0.065, "highest_NQR_line_MHz": 0.037}, "Li2": {"Vzz_1e21_V_per_m2": 0.057, "asymmetry": 0.17, "isotope": "7Li", "quadrupole_coupling_size_MHz": 0.055, "highest_NQR_line_MHz": 0.028}, "Li3": {"Vzz_1e21_V_per_m2": -0.116, "asymmetry": 0.2, "isotope": "7Li", "quadrupole_coupling_size_MHz": 0.112, "highest_NQR_line_MHz": 0.056}, "Li4": {"Vzz_1e21_V_per_m2": -0.03, "asymmetry": 0.79, "isotope": "7Li", "quadrupole_coupling_size_MHz": 0.029, "highest_NQR_line_MHz": 0.016}, "Cr": {"Vzz_1e21_V_per_m2": 0.56, "asymmetry": 0.11, "isotope": "53Cr", "quadrupole_coupling_size_MHz": 2.03, "highest_NQR_line_MHz": 1.01}, "Sb": {"Vzz_1e21_V_per_m2": 2.52, "asymmetry": 0.88, "Vzz_axis": "at 68° to its shortest bond (to O)", "isotope": "121Sb", "quadrupole_coupling_size_MHz": 33.1, "highest_NQR_line_MHz": 8.93}, "O1": {"Vzz_1e21_V_per_m2": 6.21, "asymmetry": 0.89, "isotope": "17O", "quadrupole_coupling_size_MHz": 3.84, "highest_NQR_line_MHz": 1.04}, "O2": {"Vzz_1e21_V_per_m2": 6.5, "asymmetry": 0.83, "isotope": "17O", "quadrupole_coupling_size_MHz": 4.02, "highest_NQR_line_MHz": 1.09}, "O3": {"Vzz_1e21_V_per_m2": 6.21, "asymmetry": 0.86, "isotope": "17O", "quadrupole_coupling_size_MHz": 3.84, "highest_NQR_line_MHz": 1.04}}}, "structure": {"cell": {"a": 5.131, "b": 8.875, "c": 5.121, "beta": 109.59}, "sites": [["Li", "2a", 0, 0, 0], ["Li", "2a", 0, 0.3186, 0], ["Li", "2a", 0, 0.6728, 0], ["Li", "2b", 0, 0.1613, 0.5], ["Cr", "2b", 0, 0.8293, 0.5], ["Sb", "2b", 0, 0.4952, 0.5], ["O", "4c", 0.2235, 0.661, 0.7329], ["O", "4c", 0.2455, 0.4857, 0.272], ["O", "4c", 0.2475, 0.8391, 0.2695]], "relaxed_in": "r²SCAN+U (U = 1 eV on Cr)", "starting_structure": "a calculated one from the Open Quantum Materials Database"}, "ground_state": {"method": "r²SCAN+U", "program": "dft", "energy_above_hull_meV_per_atom": 0, "magnetic_order": "antiferromagnetic"}, "notes_on_the_results": {"notes": ["By Löwdin's projections, Sb's p orbital along the axis of Vzz holds 0.61 electrons, and the two across it 0.62 each on average. These counts move charge from anions to cations, so they compare only between sites with like neighbours, and to about 0.03 electron. In our tests an imbalance of under 0.2 electron followed the gradient poorly.", "Where the asymmetry is near 1, Vzz's sign and axis say little."]}, "run_times": {"this_property": ["r²SCAN+U single point with electric field gradients (24 atoms, 180 k-points, spin-polarised): 55 s on 16 vCPUs (Intel Xeon).", "r²SCAN+U single point (24 atoms, 180 k-points, spin-polarised): 67 s on 16 vCPUs (Intel Xeon).", "Together these used 33 vCPU-minutes."]}}